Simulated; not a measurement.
{"formula": "WIr8", "space_group": "I4/mmm", "property": "optical response and colour of a metal", "method": {"name": "r²SCAN", "program": "dft", "known_error": "In our tests on 21 metals, its reflectance near 633 nm missed the measured one by 4 percentage points in the median, but by 19 to 28 in copper, TiN and AuAl₂, and in an earlier test by 38 in VN."}, "notes": ["The spectrum is that of independent particles, without local fields or spin–orbit coupling. The free electrons' damping isn't calculated, but taken as 0.1 eV. The transitions between bands are smeared by 0.1 eV, and their lifetimes, which would smooth peaks and dips, are left out.", "A reflectance is a flat surface's at normal incidence, and the colour is that of its mirror reflection in daylight. They and ε are means over polarisations. The film is free-standing and has that mean ε, and the sunlight is AM1.5G. The sphere is far smaller than the wavelength, and a value for a range is a mean over photon energy. The dip is the lowest clear local minimum from 390 to 750 nm, and its place is only rough.", "The lowest plasmon is taken as the first energy at which ε₁ rises through zero with an ε₂ under 2, or under 5 if that zero is sharp. The strongest peak of energy loss can lie far higher. Over 8 eV ε₁ often grazes zero, so the plasmon can be many eV wide, and another zero could have counted. Its energy hasn't been tested against measurement."], "values": {"unscreened_plasma_energy_of_free_electrons_eV": 5.83, "least_unscreened_plasma_energy_over_polarisations_eV": 5.6, "polarisation_of_plasmon_and_onset": "along c", "lowest_plasmon_eV": 13.99, "interband_onset_eV": null, "reflectance_percent": {"450 nm": 70, "550 nm": 71, "633 nm": 69, "650 nm": 69}, "permittivity_at_633_nm": {"ε1": -7.5, "ε2": 49}, "dip_in_reflectance": {"wavelength_nm": 720, "reflectance_percent": 67}, "interband_ε2": {"0.5 eV": 209, "0.75 eV": 105, "1 eV": 68, "1.25 eV": 48, "1.5 eV": 42, "2 eV": 48, "3 eV": 25, "5 eV": 8.8}, "plasmonic_quality_−ε1/ε2_at_633_nm": 0.15, "colour_CIELAB": {"L*": 87, "a*": -1, "b*": 0, "C*": 1}, "sunlight_absorbed_by_an_opaque_piece_percent": 26, "daylight_through_a_10_nm_film_percent": 8, "width_of_hyperbolic_range_eV": 0.0, "absorption_of_a_small_sphere_in_water_um2_per_um3": {"400 to 700 nm": 6.8, "700 to 1350 nm": 2.6}, "mean_interband_ε2_from_800_to_2500_nm": 82}, "structure": {"cell": {"a": 8.189, "c": 3.851}, "sites": [["W", "2a", 0, 0, 0], ["Ir", "8h", 0.3376, 0.3376, 0], ["Ir", "8i", 0.3319, 0, 0]], "relaxed_in": "r²SCAN", "starting_structure": "a calculated one, made by putting other elements into a structure from the Materials Project or the Crystallography Open Database and relaxing it with the learned potential PET-OMat"}, "ground_state": {"method": "r²SCAN", "program": "dft", "energy_above_hull_meV_per_atom": 0, "magnetic_order": "none"}, "notes_on_the_results": {"notes": ["The free electrons' plasma energy is 5.83 eV (5.6 across c and 6.3 along c). The plasmon is given for light polarised along c, where the crystal conducts best. That polarisation's ε₁ first rises through zero at 8.67 eV, but with an ε₂ of 3.1 that is too damped to count as a plasmon. With such a loss a zero counts only if its width is under a fifth of its energy, and this one's width is 1.87 eV. The lowest zero that is sharp, or has little loss, is the plasmon at 13.99 eV.", "For light polarised along c, the ε₂ of the transitions between bands is already over 1 at 0.3 eV, the lowest energy that is looked at, so no onset is given. A clear window, in which it stays under 1 just above the plasmon, is looked for only where the plasmon lies under 5 eV.", "The absorption of a small sphere of it in water has no strong, clear peak between 0.5 and 5 eV, but rises to 42 μm² per μm³ by 5 eV. The sphere's plasmon needs ε₁ near −3.5 and a small ε₂."]}, "run_times": {"this_property": ["r²SCAN single point with independent-particle optics (9 atoms, 648 k-points, 163 bands, k·p interpolation between the k-points): 2.9 min on 4 vCPUs (AMD EPYC)."]}}